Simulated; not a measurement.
{"subject": "a clean grain boundary", "material": "W (bcc)", "boundary": "Σ33 (554)[1-10] symmetric tilt boundary", "method": "Plane-wave PAW DFT in our DFT code, at 0 K, without vibrations or spin–orbit coupling. The cell is a periodic bicrystal of 66 atoms, with two equivalent boundaries about 13 Å apart. r²SCAN relaxed its atoms (to 0.01 eV/Å, from a shaken start in place of the program's test for saddles) and its third vector, with the other two held at r²SCAN's bulk lattice. The boundary's energy is the bicrystal's excess over the perfect crystal, on the same k-points in the plane. The work of separation is the energy to part one boundary into two faces in the same repeat, so it has no plastic work and no larger reconstruction. The faces are as the cut leaves them, and may keep part of the boundary. r²SCAN relaxed the faces on a coarser mesh, and their energy is on the bicrystal's. The values in PBEsol and RPBE are single points on r²SCAN's structures, scaled evenly to each method's own bulk volume. The bicrystal's mesh has 80 k-points, a Gaussian smearing of 0.15 eV is extrapolated to none, and the smooth cutoff's middle is 450 eV in r²SCAN, 450 eV in PBEsol and 450 eV in RPBE. The search for lower electronic states was on for these energies.", "search": "Potentials only proposed the structures. 5,479 trials, many with annealing, varied the grains' slide and the boundary's number of atoms, in repeats of up to 2 coincidence cells. Most ran on the learned potential NEP89, and the learned potential PET-MAD ranked the best. The first two searches, which were independent, ended on the same energy. r²SCAN relaxed 4 candidates, and this is the lowest that ended soundly, or the simplest within 0.003 J/m² plus 0.7% of it. The cut is the weakest that the potential found among 50 flat and wavy ones, with the two weakest compared in r²SCAN.", "lab_check": "This sort missed its lab check, of clean boundaries in metals. The median of three of our higher-energy boundaries stood for a polycrystal. The energies were measured hot, and ours are at 0 K. Works of separation are unchecked.", "our_tests": "These are of samples from all our crystals. Of 62 boundaries searched again, about three times as long and from other seeds, 4 fell by 3 to 5% in energy and no other by over 1%. In 30, grains 1.7 times as thick changed the energy by 1.3% on average (at most 6.5%), and the excess volume by 0.03 Å (10% of its mean). Relaxing 13 again, with no symmetry and the program's own tolerances and test for saddles, left 12 within 0.5%, while one grain of the other transformed. On six, VASP's r²SCAN was within 3% of our DFT code's in the work of separation, and in the energy within 4%, or 0.003 J/m² for a twin of 0.02.", "geometry": {"relation": "The upper grain is the lower one turned by 180° about the boundary's normal.", "disorientation_deg": 59.0, "lower_grain's_directions": {"x": "[1-10]", "y": "[22-5]"}, "r²SCAN_lattice_constants_A": [3.169, 3.169, 3.169], "in_series": ["symmetric tilt about [1-10], at 121.0° (the tilt angle, which is 0° on (001))"]}, "boundary_energy_J_m2": {"r²SCAN": 2.772, "PBEsol": 2.648, "RPBE": 2.459}, "work_of_separation_J_m2": {"r²SCAN": 5.01, "PBEsol": 5.23, "RPBE": 4.36}, "agreement": "The methods agree on the sign of the boundary's energy, and span 11% of r²SCAN's value. The methods agree on the sign of the work of separation, and span 17% of r²SCAN's value.", "r²SCAN_plain_faces": {"about": "r²SCAN relaxed the perfect crystal's slab, 14 Å thick or more and in its smallest repeat, at the flat cut on this plane that the potential found weakest. Where the grains' planes differ, it's the mean of their two slabs. The work to those faces is the work of that cleaving less the boundary's energy.", "work_of_cleaving_the_perfect_crystal_J_m2": 7.83, "work_of_separation_to_those_faces_J_m2": 5.06}, "r²SCAN_form": {"about": "A bond joins atoms within 3.83 Å. An atom is disturbed if its nearest shells, of twelve or more atoms, lie, as a root mean square, over a tenth of the shortest bond from their places in either grain. A hole's radius is the distance from its middle to the nearest nucleus. Counts are for one boundary.", "excess_volume_A3_per_A2": 0.32, "repeat_in_coincidence_cells": 1, "repeat's_area_A2": 40.8, "the_boundary's_plane_is": "no mirror or glide plane", "disturbed_atoms_per_nm2": 27.0, "net_bonds_missing_per_nm2": 14.7, "bonds_cut_in_separation_per_nm2": 53.9, "shortest_distances_A": {"bicrystal": {"W–W": 2.42}, "bulk": {"W–W": 2.74}}, "roomiest_hole's_radius_A": {"bicrystal": 2.2, "bulk": 1.77}}, "r²SCAN_sites": {"about": "The 12 most disturbed of the boundary's unlike sites, and then the bulk's.", "columns": ["element", "height_over_the_boundary_A", "in_each_repeat", "bonds", "shortest_bond_A", "mean_bond_A", "voronoi_volume_A3", "bader_charge_e"], "rows": [["W", 0.74, 1, 11, 2.42, 2.79, 15.4, -0.24], ["W", 0.86, 1, 12, 2.66, 2.9, 16.9, -0.1], ["W", -0.45, 1, 14, 2.71, 3.04, 18.6, 0.19], ["W", -0.4, 1, 12, 2.54, 2.87, 16.2, -0.11], ["W", -1.64, 1, 13, 2.42, 2.94, 15.6, -0.16], ["W", -1.79, 1, 12, 2.67, 2.87, 16.3, -0.12], ["W", 1.57, 1, 13, 2.66, 2.98, 17.6, -0.01], ["W", -0.85, 1, 14, 2.71, 3.06, 18.6, 0.09], ["W", 2.13, 1, 12, 2.54, 2.85, 15.8, -0.12], ["W", 1.12, 1, 16, 2.7, 3.11, 18.0, 0.13], ["W", -2.54, 1, 13, 2.68, 2.95, 17.4, 0.04], ["W", 2.78, 1, 14, 2.7, 2.99, 17.0, 0.07], ["W", "bulk", null, 14, 2.74, 2.93, 15.9, 0.0]]}, "r²SCAN_other_forms": [{"repeat_in_coincidence_cells": 2, "boundary_energy_J_m2": 2.79, "excess_volume_A3_per_A2": 0.34}, {"repeat_in_coincidence_cells": 2, "boundary_energy_J_m2": 2.829, "excess_volume_A3_per_A2": 0.31}], "r²SCAN_structure": {"about": "The relaxed bicrystal, in Cartesian Å. One boundary lies at z = 13.19, and the other at about 0.", "cell": [[4.482, 0.0, 0.0], [-2.241, 9.102, 0.0], [0.0, 0.0, 26.381]], "atoms": ["W -1.12 7.92 0.74", "W 3.36 2.60 0.86", "W 1.12 6.46 1.12", "W 1.12 1.35 1.57", "W -1.12 5.16 2.13", "W 1.12 9.03 2.42", "W 1.12 3.77 2.78", "W -1.12 7.65 3.26", "W 3.36 2.40 3.57", "W 1.12 6.26 3.98", "W 1.12 1.04 4.35", "W -1.12 4.89 4.78", "W 1.12 8.75 5.14", "W 1.12 3.51 5.52", "W -1.12 7.38 5.95", "W 3.36 2.13 6.29", "W 1.12 6.00 6.72", "W 1.12 0.75 7.10", "W -1.12 4.62 7.49", "W 1.12 8.47 7.90", "W 1.12 3.25 8.26", "W -1.12 7.10 8.67", "W 3.36 1.85 8.99", "W 1.12 5.73 9.47", "W 1.12 0.47 9.85", "W 3.36 4.36 10.20", "W 1.12 8.17 10.65", "W 1.12 2.98 10.98", "W -1.12 6.80 11.40", "W 3.36 1.59 11.55", "W 1.12 5.45 12.34", "W 1.12 0.05 12.74", "W 3.36 3.99 12.79", "W 3.36 1.19 13.93", "W -1.12 6.50 14.05", "W 1.12 2.64 14.31", "W 1.12 7.75 14.76", "W 3.36 3.95 15.32", "W 1.12 0.07 15.61", "W 1.12 5.33 15.97", "W 3.36 1.45 16.45", "W -1.12 6.70 16.76", "W 1.12 2.84 17.17", "W 1.12 8.06 17.54", "W 3.36 4.21 17.97", "W 1.12 0.35 18.33", "W 1.12 5.60 18.71", "W 3.36 1.72 19.14", "W -1.12 6.97 19.48", "W 1.12 3.11 19.91", "W 1.12 8.35 20.29", "W 3.36 4.48 20.68", "W 1.12 0.63 21.09", "W 1.12 5.86 21.45", "W 3.36 2.00 21.86", "W -1.12 7.25 22.18", "W 1.12 3.38 22.66", "W 1.12 8.63 23.04", "W -1.12 4.75 23.39", "W 1.12 0.93 23.84", "W 1.12 6.12 24.17", "W 3.36 2.30 24.59", "W -1.12 7.51 24.74", "W 1.12 3.65 25.53", "W 1.12 9.05 25.93", "W -1.12 5.11 25.98"]}, "run_times": ["search for the boundary's low forms, on the learned potential NEP89 (in LAMMPS) and the learned potential PET-MAD, 2 runs: 720 to 742 s each on 16 vCPUs (AMD EPYC, Intel Xeon).", "r²SCAN relaxation of the bulk, in our DFT code (1 atoms): 18 s on 16 vCPUs (AMD EPYC).", "r²SCAN relaxation of one form of the boundary, with single points of it and of the perfect crystal, in our DFT code, 2 runs (66 atoms): 324 to 392 s each on 16 vCPUs (AMD EPYC).", "r²SCAN relaxation of one form of the boundary, with single points of it and of the perfect crystal, in our DFT code, 2 runs (132 to 136 atoms): 369 to 419 s each on 32 vCPUs (AMD EPYC).", "r²SCAN single points of the bicrystal and the perfect crystal, in our DFT code (66 atoms): 1,432 s on 16 vCPUs (Intel Xeon Platinum 8488C).", "search for the weakest cut, on the learned potential PET-MAD (66 atoms): 68 s on 16 vCPUs (AMD EPYC).", "r²SCAN relaxation and single point of the cleaved cell, in our DFT code, 3 runs (36 to 66 atoms): 1,098 to 2,299 s each on 16 vCPUs (AMD EPYC 9755, Intel Xeon, Intel Xeon 6975P-C).", "PBEsol relaxation of the bulk, in our DFT code (1 atoms): 13 s on 16 vCPUs (AMD EPYC).", "PBEsol single points of the bicrystal and the perfect crystal, in our DFT code (66 atoms): 669 s on 16 vCPUs (Intel Xeon).", "PBEsol single point of the cleaved cell, in our DFT code (66 atoms): 653 s on 16 vCPUs (Intel Xeon 6975P-C).", "RPBE relaxation of the bulk, in our DFT code (1 atoms): 14 s on 16 vCPUs (AMD EPYC).", "RPBE single points of the bicrystal and the perfect crystal, in our DFT code (66 atoms): 324 s on 16 vCPUs (AMD EPYC).", "RPBE single point of the cleaved cell, in our DFT code (66 atoms): 2,347 s on 16 vCPUs (Intel Xeon).", "r²SCAN single points of the bicrystal and the perfect crystal, in our DFT code, 2 runs (132 to 136 atoms): 1,171 to 2,819 s each on 32 vCPUs (AMD EPYC, AMD EPYC 9755).", "search for the perfect crystal's weakest flat cut, on the learned potential PET-MAD (36 atoms): 16 s on 8 vCPUs (AMD EPYC)."]}